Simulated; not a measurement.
{"formula": "PbSnCl4", "space_group": "P2_1/c", "property": "Bader charges", "method": {"name": "r²SCAN+rVV10, with Bader's analysis of the density", "program": "our DFT code", "known_error": "In our tests on over 100 crystals, our DFT code's and VASP's mean charges of an element differed by 0.01 e in the median, and by about 0.3 e at most, in perchlorates, where our DFT code's match a calculation with all the electrons."}, "notes": ["A Bader charge is not an oxidation state: in a salt it's usually smaller, and in an alloy it also counts how the atoms share the space.", "Our own script averages the atoms' charges, and gives any maximum of the density on a bond between two like atoms of a non-metal or metalloid to those atoms.", "The values leave out spin–orbit coupling.", "The remaining notes are on the crystal's structure and ground state.", "Without spin–orbit coupling, the gap in r²SCAN+rVV10 of a halide of Tl or Pb is typically about 10% too narrow.", "With spin–orbit coupling a gap in r²SCAN+rVV10 is usually too narrow, so it needn't be nearer the real one than the gap without."], "values": {"mean_charges_e": {"Pb": 1.36, "Sn": 1.38, "Cl": -0.68}, "mean_basin_volumes_Å3": {"Pb": 24.3, "Sn": 22.5, "Cl": 31.4}}, "structure": {"cell": {"a": 7.009, "b": 7.014, "c": 7.012, "beta": 90.29}, "sites": [["Pb", "2a", 0, 0, 0], ["Sn", "2d", 0.5, 0, 0.5], ["Cl", "4e", 0.1577, 0.1519, 0.3497], ["Cl", "4e", 0.3469, 0.6589, 0.3395]], "relaxed_in": "r²SCAN+rVV10", "starting_structure": "a calculated one from the Alexandria database"}, "ground_state": {"method": "r²SCAN+rVV10", "program": "our DFT code", "energy_above_hull_meV_per_atom": 56, "magnetic_order": "none"}, "run_times": {"this_property": ["Our DFT code, r²SCAN+rVV10 single point with Bader charges (12 atoms, 108 k-points): 10 s on 16 vCPUs (Intel Xeon)."]}}